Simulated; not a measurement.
{"formula": "MgFeB14", "space_group": "Imma", "property": "effective masses", "method": {"name": "r²SCAN without spin–orbit coupling or phonons, as the bare bands' conductivity masses, averaged over each edge's carriers at 300 K", "program": "The DFT code and BoltzTraP2 26.3.1", "known_error": "We have no test on magnets or on bands as narrow as its holes', whose masses depend strongly on the functional, and whose real carriers often hop as small polarons."}, "notes": ["A carrier's mass is the harmonic mean over directions.", "The distance to the next band is the least at one k-point, among the states within 0.1 eV of the edge.", "The moments are held in their order, which a real crystal may have lost at 300 K. Another order, even of nearly the same energy, can halve or double a heavy mass.", "The remaining notes are on the crystal's structure and ground state.", "r²SCAN puts the magnetic metals Cr, Fe and Co too low in energy beside many of their compounds, so one that has been made can seem unstable, most of all where that element is among its competing phases.", "A non-collinear magnetic order, of which none was calculated, may be lower.", "In an intermetallic compound, boride, carbide or silicide of a transition metal, the gap in r²SCAN can be too wide as well as too narrow.", "r²SCAN can choose the wrong magnetic order, or give one to a crystal that really has none."], "caution": "Some of these results are doubtful; see the notes after them.", "values": {"electron_mass_mₑ": 0.54, "electron_masses_by_direction_mₑ": {"along a": 0.31, "along b": 0.72, "along c": 1.0}, "electron_density_of_states_mass_mₑ": 0.55, "effective_density_of_conduction_states_at_300_K_per_cm3": 1e+19, "distance_to_the_next_conduction_band_of_its_spin_eV": 0.16, "hole_mass_mₑ": 6.7, "hole_masses_by_direction_mₑ": {"along a": 4.3, "along c": 8.8, "along b": 10}, "hole_density_of_states_mass_mₑ": 11, "effective_density_of_valence_states_at_300_K_per_cm3": 8.6e+20, "distance_to_the_next_valence_band_of_its_spin_eV": 0.0}, "structure": {"cell": {"a": 5.897, "b": 10.314, "c": 8.129}, "sites": [["Mg", "4e", 0, 0.25, 0.6406], ["Fe", "4c", 0.25, 0.25, 0.25], ["B", "8h", 0, 0.0871, 0.172], ["B", "8h", 0, 0.1448, 0.3804], ["B", "8h", 0, 0.1668, 0.9688], ["B", "16j", 0.1575, 0.0623, 0.8363], ["B", "16j", 0.2466, 0.0804, 0.0446]], "relaxed_in": "r²SCAN", "starting_structure": "a calculated one from the Alexandria database"}, "ground_state": {"method": "r²SCAN", "program": "dft", "energy_above_hull_meV_per_atom": 40, "magnetic_order": "antiferromagnetic"}, "notes_on_the_results": {"notes": ["The gap of these bands, 0.41 eV, is well under HSE06's, 1.51, but HSE06 can overstate the gaps of such compounds, so either may be the nearer.", "The real crystal may be a metal, without these band edges.", "The magnetic cell is twice as large as the crystal's primitive cell. That folds the bands, so the next band can be the same one, brought from another wavevector."]}, "run_times": {"this_property": ["r²SCAN single point with band energies, 7 runs (64 atoms, 90 k-points, spin-polarised): from 19 s (bands at 1 k-point) to 2.4 min (bands at 320 k-points) on 16 vCPUs (AMD EPYC), summing to 9.3 min.", "BoltzTraP2, band interpolation and Boltzmann transport (64 atoms, 20 bands, 533 irreducible k-points): 28 s on 4 vCPUs (Intel Xeon).", "Together these used 2.5 vCPU-hours."]}}